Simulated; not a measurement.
{"property": "core-level binding energies and their shifts (XPS)", "surface": "bare NiSi(010), in the setting Pnma, whose b is the shortest axis", "species": "SiMe3(NHSiMe3) (hexamethyldisilazane), after a reaction on the surface. It is split into C3H9Si (bonded to the surface's Si) and C3H10NSi (bonded to the surface's Si). Within the adsorbate 1 Si–N bond opened.", "structure_from": "r²SCAN+rVV10 in our DFT code relaxed it, after a search with a learned potential. That search was for the whole adsorbate and met this product on the way, so other products may lie lower, and the barrier to it wasn't calculated. In that functional it lies at -2.10 eV from the clean slab and the free adsorbate.", "series": ["Core levels of the products of the adsorption of trimethylsilyl compounds, Me3SiX, on bare NiSi(010), in the setting Pnma, whose b is the shortest axis, changing the group X", "Core levels of the products of the adsorption of SiMe3(NHSiMe3) on bare silicides and aluminides, changing the compound"], "slab": "The slab was cut from the bulk crystal, with 5 atomic layers. The lowest 2 are held at the bulk's places. Its pattern was then repeated in a wider cell. Here its cell has 80 Ni, 82 Si, 6 C, 19 H and N in all, on 2.26 nm², which makes 0.44 of the added species per nm². This five-layer slab takes a (1×2) distortion of up to 0.5 Å, which is calculated and not a measured one, and an adsorbate can change it. The clean face is metastable, as a rearranged form of a slab of 80 atoms lies about 0.1 eV lower in r²SCAN+rVV10.", "definition": "A binding energy is the energy that takes one electron out of that atom's core shell, with the other electrons relaxed and the nuclei held, as in the main line of an X-ray photoelectron spectrum (XPS). It counts from the Fermi level. For a shift from a gas, the clean face's work function is added. A shift is this line less the other, so that a positive one is a higher binding energy. Its initial-state part is the change in the depth of the shell's Kohn–Sham level without a hole, and its final-state part is the rest, which is negative where the hole is better screened. Satellites, multiplets and vibrations are left out.", "method": "Plane-wave PAW DFT in VASP 6.6.1, in r²SCAN, RPBE and PBEsol, all on that one structure, with a cutoff of 450 eV, real-space projectors, Gaussian smearing of 0.15 eV, a shifted 2×2 mesh, and the Coulomb kernel cut off across the vacuum. The PAW files are Ni, Si_GW, C, H and N_GW. Each energy is the difference of two self-consistent total energies, with and without the hole (ΔSCF). The hole is spherical and has no spin, and the rest of the core is frozen. The runs have no spin. The electron goes to the Fermi level. Our own classical correction, for a charge and its mirror image with the calculated dipole, takes out the repulsion of the hole's periodic images. Charges are Bader's, from critic2, and count the hole's own. They're only a rough guide to a shift, since a hole makes its atom's basin swell, and the border between two atoms of one element moves easily. So a species' gain of Bader electrons overstates what the hole draws from the slab, most of all where its atom is bonded to the surface. A bond here is a distance within about 0.4 Å of the sum of two covalent radii. For H that is 0.3 Å, so a line's fragment may be named without an H that bridges to the surface.", "scale": "The calculation gives only differences, so each functional is made to match one measured line of each element, which no shift depends on: Si 2p3/2 at 107.1 eV in SiH4 gas (our estimate from the 107.3 eV that Ozaki et al., 2016 give for Si 2p, which we take for the doublet's centre); N 1s at 405.52 eV in NH3 gas (as given by Jana and Herbert, 2023); C 1s at 290.84 eV in CH4 gas (as given by Wang and Chong, 2025); Ni 2p3/2 at 852.8 eV from the Fermi level in NiAl (as given by Hsu et al., 1988).", "known_errors": "Our lab check was on faces of metals, clean and with atoms or small molecules. r²SCAN missed 19 measured shifts of the substrate's own top atoms by 0.07 eV on average, or 20% of their mean size (RPBE by 0.06 eV and PBEsol by 0.06 eV), and by 0.1 at most, and had the right sign in 15 of the 15 of 0.2 eV or more. It missed 34 binding energies by 0.20 eV on average, or 0.05% (RPBE by 0.26 eV and PBEsol by 0.27 eV), and by 0.7 at most. In a change of those from one species or surface to another it missed by 0.29 eV, or 23% of the changes' mean size. That met our own marks. It had no case like this one, with such a species on this sort of substrate, so these values' errors may be larger. The scale of Ni is set in a metallic crystal, and carries over to other materials less well. On such scales r²SCAN's binding energies of gases were off from measurements by -0.1 to +0.1 eV for Sn, -1.2 to -0.3 eV for Ti, -1.1 to -0.3 eV for Cr, +0.3 to +0.4 eV for Fe and +0.2 to +0.9 eV for Co (at most 0.3%), and no other element was tested. A distance between such a line and another element's has that error too, and shifts between like compounds should be surer. On the molecules by which we chose the PAW files, r²SCAN's shifts differed on average from those of all-electron PySCF, whose whole core relaxes, by 0.18 eV for Si (7%; 6 molecules; 0.11 eV in the final-state part alone), 0.04 eV for N (1%; 8 molecules; 0.02 eV in the final-state part alone), 0.05 eV for C (1%; 10 molecules; 0.03 eV in the final-state part alone) and 0.08 eV for Ni (8%; 3 molecules; 0.23 eV in the final-state part alone). In tests on Al, Cu or Ru, a line moved by 0.02 eV on average and 0.07 at most with the holes twice as far apart, at the same coverage (6 holes, in PBEsol); by 0.01 eV on average and 0.02 at most with a finer k-mesh (6 holes, in PBEsol); by 0.04 eV on average and 0.14 at most with a cutoff of 600 eV and exact projectors (6 holes, in r²SCAN). At the top of a tall species the holes' distance moved one by 0.11 eV. No thicker slab of a metal was tested. No shift of a surface species from a free molecule was checked against measurements, and such a one also has the error of the face's vacuum level. The lines are for this coverage, and include the field of the species in the other cells. In three PBEsol tests outside metals, a quarter of the coverage moved a line by 0.14 to 0.37 eV, or 14 to 27% of the species' change to the vacuum level. A line also depends on its structure: bonds 0.02 Å shorter moved one molecule's Hf 4f by 0.22 eV.", "substrate": {"about": "Its own lines are of a hole in a supercell of 96 atoms of the bulk crystal, at the slab's calculated lattice. The scales' crystals have lattices of their own, so even a pure metal's line can differ a little from the one that sets its scale.", "binding_energy_eV": {"Ni 2p3/2": {"r²SCAN": 853.74, "RPBE": 853.68, "PBEsol": 853.66}, "Si 2p3/2": {"r²SCAN": 99.57, "RPBE": 99.68, "PBEsol": 99.77}}, "clean_face's_work_function_eV": {"r²SCAN": 4.72, "RPBE": 4.54, "PBEsol": 4.73}, "work_function_with_the_species_in_r²SCAN_eV": 4.3}, "lines": [{"line": "Si 2p3/2", "atom": "Si1", "which_is": "Si in C3H9Si, bonded to 3 C, and to Si of the surface", "atoms_like_it_with_itself": 1, "bond_lengths_ang": {"C": [1.87, 1.88, 1.88], "surface Si": [2.37]}, "height_over_the_clean_face's_outermost_heavy_atom_ang": 2.5, "binding_energy_eV": {"r²SCAN": 99.59, "RPBE": 99.63, "PBEsol": 99.65}, "shifts": [{"from": "the substrate's own line", "eV": {"r²SCAN": 0.02, "RPBE": -0.05, "PBEsol": -0.12}, "initial-state_part_in_r²SCAN_eV": -1.01, "final-state_part_in_r²SCAN_eV": 1.03}, {"from": "free SiMe3(NHSiMe3)'s Si bonded to N and 3 C", "eV": {"r²SCAN": -1.59, "RPBE": -1.64, "PBEsol": -1.51}, "initial-state_part_in_r²SCAN_eV": 0.81, "final-state_part_in_r²SCAN_eV": -2.4}], "in_r²SCAN": {"bader_charge_without_and_with_the_hole_e": [2.27, 1.03], "species'_gain_of_bader_electrons_with_the_hole": 1.12, "correction_for_the_hole's_images_already_included_eV": -0.02}}, {"line": "N 1s", "atom": "N2", "which_is": "N in C3H10NSi, bonded to H and Si, and to Si of the surface", "atoms_like_it_with_itself": 1, "bond_lengths_ang": {"H": [1.01], "Si": [1.75], "surface Si": [1.72]}, "height_over_the_clean_face's_outermost_heavy_atom_ang": 1.8, "binding_energy_eV": {"r²SCAN": 397.22, "RPBE": 397.24, "PBEsol": 397.34}, "shifts": [{"from": "free SiMe3(NHSiMe3)'s N bonded to H and 2 Si", "eV": {"r²SCAN": -1.17, "RPBE": -1.25, "PBEsol": -1.12}, "initial-state_part_in_r²SCAN_eV": 1.24, "final-state_part_in_r²SCAN_eV": -2.41}], "in_r²SCAN": {"bader_charge_without_and_with_the_hole_e": [-1.95, -1.57], "species'_gain_of_bader_electrons_with_the_hole": 0.44, "correction_for_the_hole's_images_already_included_eV": -0.01}}, {"line": "C 1s", "atom": "C3", "which_is": "C in C3H9Si, bonded to 3 H and Si", "atoms_like_it_with_itself": 3, "bond_lengths_ang": {"H": [1.09, 1.09, 1.09], "Si": [1.88]}, "height_over_the_clean_face's_outermost_heavy_atom_ang": 3.4, "binding_energy_eV": {"r²SCAN": 283.93, "RPBE": 284.0, "PBEsol": 283.96}, "shifts": [{"from": "free SiMe3(NHSiMe3)'s C bonded to 3 H and Si", "eV": {"r²SCAN": -0.93, "RPBE": -1.02, "PBEsol": -0.95}, "initial-state_part_in_r²SCAN_eV": 0.89, "final-state_part_in_r²SCAN_eV": -1.82}], "in_r²SCAN": {"bader_charge_without_and_with_the_hole_e": [-0.76, -1.4], "species'_gain_of_bader_electrons_with_the_hole": 0.72, "range_of_the_like_atoms'_initial-state_shifts_from_this_one_eV": [-0.12, 0.01], "correction_for_the_hole's_images_already_included_eV": -0.05}}, {"line": "Si 2p3/2", "atom": "Si4", "which_is": "Si in C3H10NSi, bonded to N and 3 C", "atoms_like_it_with_itself": 1, "bond_lengths_ang": {"N": [1.75], "C": [1.86, 1.87, 1.87]}, "height_over_the_clean_face's_outermost_heavy_atom_ang": 3.2, "binding_energy_eV": {"r²SCAN": 100.42, "RPBE": 100.43, "PBEsol": 100.39}, "shifts": [{"from": "the substrate's own line", "eV": {"r²SCAN": 0.85, "RPBE": 0.75, "PBEsol": 0.62}, "initial-state_part_in_r²SCAN_eV": -0.96, "final-state_part_in_r²SCAN_eV": 1.81}, {"from": "free SiMe3(NHSiMe3)'s Si bonded to N and 3 C", "eV": {"r²SCAN": -0.76, "RPBE": -0.84, "PBEsol": -0.76}, "initial-state_part_in_r²SCAN_eV": 0.86, "final-state_part_in_r²SCAN_eV": -1.62}], "in_r²SCAN": {"bader_charge_without_and_with_the_hole_e": [2.87, 2.19], "species'_gain_of_bader_electrons_with_the_hole": 0.4, "correction_for_the_hole's_images_already_included_eV": -0.06}}, {"line": "C 1s", "atom": "C5", "which_is": "C in C3H10NSi, bonded to 3 H and Si", "atoms_like_it_with_itself": 3, "bond_lengths_ang": {"H": [1.09, 1.09, 1.09], "Si": [1.87]}, "height_over_the_clean_face's_outermost_heavy_atom_ang": 4.6, "doubt": "The hole draws much of an electron from the slab, although it lies over 4 Å above the surface. That state may be weak in a spectrum, whose main line would then lie higher.", "binding_energy_eV": {"r²SCAN": 284.31, "RPBE": 284.39, "PBEsol": 284.34}, "shifts": [{"from": "free SiMe3(NHSiMe3)'s C bonded to 3 H and Si", "eV": {"r²SCAN": -0.56, "RPBE": -0.63, "PBEsol": -0.57}, "initial-state_part_in_r²SCAN_eV": 0.73, "final-state_part_in_r²SCAN_eV": -1.29}], "in_r²SCAN": {"bader_charge_without_and_with_the_hole_e": [-0.71, -1.39], "species'_gain_of_bader_electrons_with_the_hole": 0.44, "range_of_the_like_atoms'_initial-state_shifts_from_this_one_eV": [-0.11, 0.06], "correction_for_the_hole's_images_already_included_eV": -0.14}}, {"line": "Si 2p3/2", "atom": "Si6", "which_is": "surface Si bonded to 4 Ni and Si, and to N of the species", "atoms_like_it_with_itself": 1, "bond_lengths_ang": {"Ni": [2.27, 2.41, 2.41, 2.48], "Si": [2.5], "species N": [1.72]}, "height_over_the_clean_face's_outermost_heavy_atom_ang": 0.2, "binding_energy_eV": {"r²SCAN": 99.57, "RPBE": 99.65, "PBEsol": 99.74}, "shifts": [{"from": "the substrate's own line", "eV": {"r²SCAN": 0.01, "RPBE": -0.03, "PBEsol": -0.02}, "initial-state_part_in_r²SCAN_eV": -0.2, "final-state_part_in_r²SCAN_eV": 0.21}], "in_r²SCAN": {"bader_charge_without_and_with_the_hole_e": [1.07, 0.38], "correction_for_the_hole's_images_already_included_eV": 0.0}}, {"line": "Si 2p3/2", "atom": "Si7", "which_is": "surface Si bonded to 4 Ni and Si, and to Si of the species", "atoms_like_it_with_itself": 1, "bond_lengths_ang": {"Ni": [2.29, 2.4, 2.4, 2.46], "Si": [2.49], "species Si": [2.37]}, "height_over_the_clean_face's_outermost_heavy_atom_ang": 0.2, "binding_energy_eV": {"r²SCAN": 98.92, "RPBE": 99.05, "PBEsol": 99.18}, "shifts": [{"from": "the substrate's own line", "eV": {"r²SCAN": -0.64, "RPBE": -0.62, "PBEsol": -0.59}, "initial-state_part_in_r²SCAN_eV": -0.61, "final-state_part_in_r²SCAN_eV": -0.03}], "in_r²SCAN": {"bader_charge_without_and_with_the_hole_e": [0.05, -0.84], "correction_for_the_hole's_images_already_included_eV": 0.0}}], "agreement_of_the_functionals": {"shifts_whose_sign_they_agree_on": 7, "shifts_whose_sign_they_disagree_on": 0, "other_shifts_within_0.1_eV_of_zero_in_one_or_more": 2, "their_mean_span": "0.11 eV, or 15% of the shifts' mean size"}, "clean_face's_top_atoms'_binding_energies_in_r²SCAN_eV": ["Si bonded to 4 Ni and Si, 0.0 Å deep: 98.99", "Si bonded to 5 Ni, 0.0 Å deep: 99.49", "Si bonded to 6 Ni and Si, 1.7 Å deep: 99.35"], "structure": {"about": "In Å, with z along the outward normal. The atoms with lines are numbered, and the rest of the species and the slab's nearest atoms follow.", "cell_ang": [[15.057, 0.0, 0.0], [-1.294, 15.001, 0.0], [0.0, 0.0, 23.0]], "atoms": ["Si1 0.00 0.00 0.00", "N2 -0.76 -3.59 -0.75", "C3 -1.65 -0.28 0.84", "Si4 -0.57 -4.65 0.64", "C5 -1.17 -3.69 2.12", "Si6 -0.08 -3.68 -2.33", "Si7 -0.28 -0.01 -2.35", "C 1.35 -1.14 0.62", "H 2.32 -0.84 0.22", "H 1.42 -1.08 1.71", "H 1.17 -2.17 0.33", "H -2.12 -1.24 0.59", "H -2.35 0.50 0.54", "H -1.55 -0.24 1.93", "C 0.53 1.77 0.36", "H 0.59 1.92 1.45", "H -0.18 2.51 -0.02", "H 1.52 1.99 -0.05", "C -1.61 -6.19 0.46", "C 1.21 -5.15 0.84", "H -2.66 -5.96 0.25", "H -1.58 -6.81 1.36", "H -1.23 -6.82 -0.36", "H 1.56 -5.75 -0.01", "H 1.88 -4.30 0.94", "H 1.32 -5.77 1.74", "H -1.10 -4.31 3.02", "H -2.22 -3.39 2.01", "H -0.58 -2.79 2.29", "H -1.48 -2.89 -0.65", "Ni -1.26 -7.14 -2.52", "Ni 2.17 -3.42 -2.54", "Ni -0.28 2.28 -2.51", "Ni 0.22 -1.82 -3.84", "Ni 1.50 0.47 -3.88", "Ni 1.00 -5.81 -2.66", "Ni -2.55 0.90 -2.63", "Ni -1.93 -3.25 -3.93", "Si -1.97 -0.95 -3.92", "Si -0.91 -5.41 -3.93", "Si 3.39 0.07 -2.52", "Si -3.81 -3.68 -2.53", "Si -1.63 2.18 -4.23", "Si 2.21 -4.79 -4.24", "Si -3.46 -7.45 -2.58", "Ni -3.67 -1.47 -2.56", "Si 3.31 -6.94 -2.58", "Si 0.87 -8.13 -2.59", "Si -1.43 4.32 -2.57", "Si 0.05 -0.38 -5.69", "Si -0.48 -3.33 -5.72", "Si 3.08 3.81 -2.56", "Ni 0.88 4.62 -2.66", "Si 1.37 2.74 -3.96"]}, "run_times": ["the ground state of a slab in VASP, in PBEsol and then RPBE and then r²SCAN (188 atoms): 2,079 s on 32 vCPUs (Intel Xeon).", "a core hole of a slab in VASP, in PBEsol and then RPBE and then r²SCAN, 7 runs (188 atoms): 1,811 to 2,661 s each on 32 vCPUs (AMD EPYC, Intel Xeon)."]}